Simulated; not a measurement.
{"formula": "PtBiAs", "space_group": "P2_13", "property": "electric field gradients and quadrupole couplings", "method": {"name": "r²SCAN", "program": "dft", "known_error": "In our tests on 74 crystals, 83 quadrupole couplings of various elements lay typically 10% from the measured ones, and within 25% four times in five, though small ones can be far off."}, "notes": ["The gradients are for atoms at rest. Vzz is the tensor's principal value of largest size. A coupling is the size of eQVzz/h, for the isotope's tabulated quadrupole moment Q (Stone, IAEA, INDC(NDS)-0833, 2021, and for Bi arXiv:2503.19488). The gradients are calculated with harder PAW data than usual, which can change the gradients at elements other than Bi by about a tenth.", "Spin–orbit coupling is left out, which can move the gradients at and beside Pt and Bi. In our tests it moved some heavy elements' by next to nothing, and Bi's in Bi₂Se₃ by over half."], "caution": "Some of these results are doubtful; see the notes after them.", "structure": {"cell": {"a": 6.392}, "sites": [["Pt", "4a", 0.2696, 0.2696, 0.2696], ["Bi", "4a", 0.6259, 0.6259, 0.6259], ["As", "4a", 0.8724, 0.8724, 0.8724]], "relaxed_in": "r²SCAN", "starting_structure": "a guess, made by putting other elements into another crystal's structure, and relaxing or resizing it with learned potentials"}, "values": {"sites": {"Pt": {"Vzz_1e21_V_per_m2": null}, "Bi": {"Vzz_1e21_V_per_m2": 25.2, "asymmetry": 0.0, "Vzz_axis": "along ⟨111⟩ (towards a neighbouring As)", "isotope": "209Bi", "quadrupole_coupling_size_MHz": 257, "highest_NQR_line_MHz": 42.8}, "As": {"Vzz_1e21_V_per_m2": 1.37, "asymmetry": 0.0, "isotope": "75As", "quadrupole_coupling_size_MHz": 10.3, "highest_NQR_line_MHz": 5.16}}}, "ground_state": {"method": "r²SCAN", "program": "dft", "energy_above_hull_meV_per_atom": 56, "magnetic_order": "none"}, "notes_on_the_results": {"notes": ["In 10²¹ V/m², Vzz comes out as −1.2 (asymmetry 0.00) at Pt. That isn't given as a value, since it's what is left of large parts that cancel, on which our codes have disagreed.", "Among the atoms of Bi, Vzz lies along 4 different directions.", "By Löwdin's projections, Bi's p orbital along the axis of Vzz holds 0.87 electrons, and the two across it 1.08 each on average. These counts move charge from anions to cations, so they compare only between sites with like neighbours, and to about 0.03 electron. In our tests such counts followed large changes of a gradient, but not always those of about 10%.", "At As, a coarser mesh of k-points may change the gradient by up to a quarter, or by 0.04 × 10²¹ V/m² where it is small."]}, "run_times": {"this_property": ["r²SCAN single point with electric field gradients, 2 runs (12 atoms, 800 eV cutoff): 51 s (432 k-points) and 72 s (686 k-points) on 4 vCPUs (AMD EPYC).", "r²SCAN single point (12 atoms, 432 k-points): 80 s on 4 vCPUs (Intel Xeon).", "Together these used 14 vCPU-minutes."]}}